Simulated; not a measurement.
{"formula": "Tl3Pb2US6", "space_group": "C2/m", "property": "altermagnetism and spin splitting", "method": {"name": "r²SCAN+rVV10", "program": "dft", "known_error": "Its classing of a given order agreed with a second analysis for all 137 antiferromagnets in our tests, so it is as sure as the calculated order and structure."}, "notes": ["The values leave out spin–orbit coupling.", "The remaining notes are on the crystal's structure and ground state.", "A partly filled 5f shell has several states in r²SCAN, and a calculation can end in one that is up to 0.1 eV per atom above the lowest, with another gap and another ranking of the magnetic orders.", "The moments on uranium are the spins alone, without the orbital moment, which opposes the spin and is usually as large or larger. The real moments on uranium, and their order, may be quite different, or they may vanish.", "r²SCAN puts the filled 5f levels of uranium too high and the empty ones too low, so the real gap may be much wider than r²SCAN's.", "With spin–orbit coupling a gap in r²SCAN+rVV10 is usually too narrow, so it needn't be nearer the real one than the gap without.", "r²SCAN+rVV10 can choose the wrong magnetic order, or give one to a crystal that really has none."], "structure": {"cell": {"a": 7.268, "b": 12.421, "c": 7.608, "beta": 107.89}, "sites": [["Tl", "2a", 0, 0, 0], ["Tl", "4g", 0, 0.328, 0], ["Pb", "4h", 0, 0.166, 0.5], ["U", "2d", 0, 0.5, 0.5], ["S", "4i", 0.2751, 0, 0.7179], ["S", "8j", 0.2175, 0.3498, 0.7047]], "relaxed_in": "r²SCAN+rVV10", "starting_structure": "a calculated one from the Alexandria database"}, "values": {"is_altermagnet": false, "largest_spin_moment_within_a_sphere_μB": 1.22}, "ground_state": {"method": "r²SCAN+rVV10", "program": "dft", "energy_above_hull_meV_per_atom": 0, "magnetic_order": "antiferromagnetic"}, "notes_on_the_results": {"notes": ["In the calculated order, spins are parallel out to 7.27 Å, and opposed in all of the U–U pairs at 7.61 Å and in all at 8.76 Å. The real crystal's pattern can be another.", "It isn't an altermagnet, since a translation takes one spin's atoms to the other's, which makes the two spins' bands the same at every k-point. None of the orders that were searched is one."]}}